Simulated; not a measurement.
{"formula": "Rb5Se3", "space_group": "I4/m", "property": "relaxed structure and formation energy", "method": {"name": "r²SCAN+rVV10", "program": "dft"}, "notes": ["A learned potential took the relaxation's first steps, and DFT finished it. No distortion of lower symmetry was looked for, except any that an order of spins or orbitals brings, so the crystal may be unstable against one.", "The hull is built from a list of measured and predicted phases of these elements, in the same method. Most of those were relaxed by a learned potential and then loosely by DFT, which in a few left the potential's cell as it was.", "A label such as Rb1 counts that element's sites, in the structure's order.", "The formation energy is relative to bcc Rb and trigonal Se.", "Our list of phases has no other structure of this formula, so none was compared."], "caution": "Some of these results are doubtful; see the notes after them.", "values": {"formation_energy_eV_per_atom": -1.238, "energy_above_hull_meV_per_atom": 0, "cohesive_energy_eV_per_atom": 2.77, "band_gap_eV": 1.01, "gap_is_direct": false, "least_direct_gap_eV": 1.11, "density_g_per_cm3": 3.93, "volume_Å3_per_atom": 35.09, "magnetic_order": "none", "dimensions_of_bonding": 3, "is_polar": false, "nearest_neighbours_Å": {"Se–Se": 2.42, "Rb–Rb": 3.15, "Rb–Se": 3.34}, "neighbours": {"Rb1": "2 Rb at 3.15 Å and 4 Se at 3.34 Å [RbSe₄ tetrahedron, angles 103 to 124°]", "Rb2": "6 Se at 3.51 to 3.71 Å and 1 Rb at 3.58 Å", "Rb3": "6 Se at 3.48 to 3.69 Å and 1 Rb at 3.58 Å", "Se1": "1 Se at 2.42 Å and 8 Rb (4 at 3.48 and 4 at 3.65 Å)", "Se2": "10 Rb at 3.34 to 3.71 Å"}, "lowest_mixture_of_other_formulas": [{"formula": "Rb2Se", "space_group": "Pnma", "share_of_atoms": 0.75, "formation_energy_eV_per_atom": -1.264, "structure_is_by_analogy": true}, {"formula": "Rb2Se2", "space_group": "Pbam", "share_of_atoms": 0.25, "formation_energy_eV_per_atom": -1.117, "structure_is_by_analogy": true}], "energy_above_that_mixture_meV_per_atom": -10}, "structure": {"cell": {"a": 13.352, "c": 6.298}, "sites": [["Rb", "4d", 0, 0.5, 0.25], ["Rb", "8h", 0.0877, 0.2148, 0], ["Rb", "8h", 0.2741, 0.4076, 0], ["Se", "4e", 0, 0, 0.3076], ["Se", "8h", 0.1548, 0.6566, 0]], "relaxed_in": "r²SCAN+rVV10", "before_relaxation": {"source": "a guess, made by putting other elements into another crystal's structure, and relaxing or resizing it with learned potentials", "space_group": "I4/m", "cell": {"a": 13.433, "c": 6.401}, "sites": [["Rb", "4d", 0, 0.5, 0.25], ["Rb", "8h", 0.0869, 0.2147, 0], ["Rb", "8h", 0.2746, 0.4057, 0], ["Se", "4e", 0, 0, 0.3094], ["Se", "8h", 0.1534, 0.6579, 0]]}}, "notes_on_the_results": {"notes": ["The Rb₂Se in the mixture lies 3 meV per atom below a measured form, which is in space group Fm-3m (COD 1535077).", "The relaxed crystal is itself among the listed phases, one built by analogy with a form of K₅Se₃.", "No moments survive from a start with parallel spins.", "The band gap is indirect, from the zone-boundary point k = (1, 0, 0) to the zone-boundary point k = (0.5, 0, 0.5). The least direct gap lies at a point near k = (0, 0, 0.5). Here k is in the reciprocal axes of the conventional cell.", "At its size, the gap in r²SCAN+rVV10 is typically 20 to 40% too narrow, by our tests, and can be under half the real one."], "on_the_method": {"known_error": "On compounds with a large volume per atom in our tests, it missed measured formation enthalpies by 0.06 eV per atom and volumes by 1.7% on average. Its competing phases and elements may have used any of our builds. Put on one zero, their energies agreed within 0.13 meV per atom in nine of ten, but about one magnetic run in fifty ended in another state."}}, "run_times": {"relaxation_and_ground_state": ["The learned potential PET-MAD, first guess at the structure, which DFT may not use (16 atoms): 11 s on 4 vCPUs (Intel Xeon).", "r²SCAN+rVV10 single point (16 atoms, 24 k-points, spin-polarised): 43 s on 4 vCPUs (Intel Xeon).", "r²SCAN+rVV10 relaxation, 2 runs (16 atoms): 13 s (81 k-points, 2 steps) and 14 s (45 k-points, 6 steps) on 16 vCPUs (Intel Xeon).", "r²SCAN+rVV10 single point with band energies, 2 runs (16 atoms, 24 k-points): 10 s (bands at 40 k-points) and 14 s (bands at 32 k-points) on 16 vCPUs (Intel Xeon).", "Together these used 17 vCPU-minutes."]}}